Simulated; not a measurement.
{"formula": "La3Ag2In4", "space_group": "C2/m", "property": "relaxed structure and formation energy", "method": {"name": "r²SCAN", "program": "dft", "known_error": "On alloys and other crystals with few anions or none in our tests, it missed measured formation enthalpies by 0.05 eV per atom and volumes by 1.5% on average. Its competing phases and elements may have used any of our builds. Put on one zero, their energies agreed within 0.13 meV per atom in nine of ten, but about one magnetic run in fifty ended in another state."}, "notes": ["A learned potential took the relaxation's first steps, and DFT finished it. No distortion of lower symmetry was looked for, except any that an order of spins or orbitals brings, so the crystal may be unstable against one.", "The hull is built from a list of measured and predicted phases of these elements, in the same method. Most of those were relaxed by a learned potential and then loosely by DFT, which in a few left the potential's cell as it was.", "In our tests the cohesive energies of 22 transition metals missed by 0.4 eV per atom on average, and a compound carries its elements' errors in proportion.", "The states at the Fermi level are averaged over about 0.1 eV.", "A label such as La1 counts that element's sites, in the structure's order.", "The formation energy is relative to double hcp La, fcc Ag and tetragonal In.", "Our list of phases has no other structure of this formula, so none was compared."], "caution": "Some of these results are doubtful; see the notes after them.", "structure": {"cell": {"a": 11.604, "b": 4.928, "c": 9.397, "beta": 114.39}, "sites": [["La", "2a", 0, 0, 0], ["La", "4i", 0.3257, 0, 0.3481], ["Ag", "4i", 0.4002, 0, 0.7304], ["In", "4i", 0.0298, 0, 0.3626], ["In", "4i", 0.2585, 0, 0.917]], "relaxed_in": "r²SCAN", "before_relaxation": {"source": "a calculated one from the Alexandria database", "space_group": "C2/m", "cell": {"a": 11.604, "b": 4.967, "c": 9.417, "beta": 115.11}, "sites": [["La", "2a", 0, 0, 0], ["La", "4i", 0.3258, 0, 0.3467], ["Ag", "4i", 0.4025, 0, 0.7322], ["In", "4i", 0.0306, 0, 0.3634], ["In", "4i", 0.2614, 0, 0.92]]}}, "values": {"formation_energy_eV_per_atom": -0.597, "energy_above_hull_meV_per_atom": 6, "cohesive_energy_eV_per_atom": 3.61, "band_gap_eV": 0.0, "states_at_fermi_level_per_eV_per_atom": 0.52, "unenhanced_sommerfeld_coefficient_mJ_per_K2_per_mol_of_atoms": 1.23, "density_g_per_cm3": 7.41, "volume_Å3_per_atom": 27.19, "magnetic_order": "ferromagnetic", "kind_of_order_is_decided_in_this_method": true, "net_moment_μB_per_formula_unit": 0.8, "dimensions_of_bonding": 3, "is_polar": false, "nearest_neighbours_Å": {"Ag–In": 2.84, "La–In": 3.28, "La–Ag": 3.33}, "neighbours": {"La1": "8 In (2 at 3.28, 2 at 3.40 and 4 at 3.57 Å), 4 Ag at 3.38 Å and 2 La at 3.84 Å", "La2": "4 Ag (1 at 3.33, 2 at 3.45 and 1 at 3.55 Å), 8 In at 3.35 to 3.80 Å and 2 La at 3.84 and 3.87 Å", "Ag": "3 In (2 at 2.84 and 1 at 2.86 Å) and 6 La at 3.33 to 3.55 Å", "In1": "2 Ag at 2.84 Å, 2 In at 2.94 and 3.29 Å and 6 La at 3.28 to 3.54 Å", "In2": "1 Ag at 2.86 Å, 3 In (2 at 2.97 and 1 at 3.29 Å) and 6 La at 3.35 to 3.80 Å"}, "lowest_mixture_of_other_formulas": [{"formula": "La2AgIn3", "space_group": "P3m1", "share_of_atoms": 0.667, "formation_energy_eV_per_atom": -0.631, "structure_is_from": "our own calculations"}, {"formula": "LaAgIn", "space_group": "Imm2", "share_of_atoms": 0.333, "formation_energy_eV_per_atom": -0.546, "structure_is_from": "Alexandria"}], "energy_above_that_mixture_meV_per_atom": 6}, "notes_on_the_results": {"notes": ["The relaxed crystal is itself among the listed phases, one from Alexandria.", "DFT often gives a metal weak moments that the real one lacks, so this one's may not be real."]}, "run_times": {"relaxation_and_ground_state": ["The learned potential PET-MAD, first guess at the structure, which DFT may not use (9 atoms): 13 s on 4 vCPUs (Intel Xeon).", "r²SCAN single point, 2 runs (9 atoms): 13 s (144 k-points, light settings) and 18 s (50 k-points, spin-polarised) on 4 vCPUs (AMD EPYC).", "r²SCAN single point, 13 runs: from 9 s (9 atoms, 144 k-points, spin-polarised, light settings) to 50 s (18 atoms, 72 k-points, spin-polarised, light settings) on 16 vCPUs (AMD EPYC), summing to 4.6 min.", "r²SCAN relaxation, 3 runs (9 atoms): from 13 s (192 k-points, 4 steps) to 35 s (192 k-points, spin-polarised, 5 steps) on 16 vCPUs (AMD EPYC), summing to 74 s.", "r²SCAN single point with band energies (9 atoms, 400 k-points, bands at 298 k-points, spin-polarised): 56 s on 16 vCPUs (AMD EPYC).", "Together these used 1.8 vCPU-hours."]}}